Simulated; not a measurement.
{"formula": "Ba2Mn3As2O2", "space_group": "I4/mmm", "property": "Raman spectrum", "method": {"name": "harmonic modes at Γ, from force constants by displacements in r²SCAN", "program": "The DFT code, with our own scripts for the modes and their symmetries", "known_error": "In our tests on 8 metals, half of 23 measured Raman lines were met within 2.1%, but three were 13 to 15% off."}, "notes": ["The lines' areas aren't calculated.", "The magnetic order has less symmetry than the atoms, and the modes are averaged over its domains, so any splitting that it causes is left out.", "Scattering by magnons is left out.", "The k-points can move a metal's low modes far: in our tests a denser mesh raised one by half in one metal, and made a large imaginary one real in another.", "The remaining notes are on the crystal's structure and ground state.", "r²SCAN can give a metal moments that are too large, or that the real one lacks, and can choose the wrong order.", "r²SCAN's large moments on Mn made several metals' volumes over 5% too large in our tests."], "caution": "Some of these results are doubtful; see the notes after them.", "structure": {"cell": {"a": 4.213, "c": 19.961}, "sites": [["Ba", "4e", 0, 0, 0.411], ["Mn", "2a", 0, 0, 0], ["Mn", "4d", 0, 0.5, 0.25], ["As", "4e", 0, 0, 0.1766], ["O", "4c", 0, 0.5, 0]], "relaxed_in": "r²SCAN", "starting_structure": "a calculated one from the Materials Project"}, "values": {"lines_allowed_by_symmetry": 6, "strongest_line_cm-1": null, "strongest_line_percent_of_area": null, "strongest_line_efficiency_1e-9_per_cm_per_sr": null, "total_efficiency_1e-9_per_cm_per_sr": null, "lines": [{"frequency_cm-1": 83, "symmetry": "Eg", "kinetic_energy_and_motion": "Ba 89%"}, {"frequency_cm-1": 120, "symmetry": "Eg", "kinetic_energy_and_motion": "As 57%, Mn 32%"}, {"frequency_cm-1": 139, "symmetry": "A1g", "kinetic_energy_and_motion": "Ba 86%"}, {"frequency_cm-1": 160, "symmetry": "B1g", "kinetic_energy_and_motion": "Mn 100%"}, {"frequency_cm-1": 174, "symmetry": "A1g", "kinetic_energy_and_motion": "As 86%"}, {"frequency_cm-1": 217, "symmetry": "Eg", "kinetic_energy_and_motion": "Mn 66%, As 34%"}], "optical_modes_by_where_symmetry_allows_them": {"Raman": "2A1g + B1g + 3Eg", "infrared": "4A2u + 5Eu", "neither Raman nor infrared": "B2u"}}, "ground_state": {"method": "r²SCAN", "program": "dft", "energy_above_hull_meV_per_atom": 0, "magnetic_order": "antiferromagnetic"}, "notes_on_the_results": {"notes": ["In r²SCAN the crystal has no gap, so any laser would be in resonance.", "A separate calculation of its harmonic spectrum, by frozen waves, found no imaginary mode at its own wavevectors.", "The remaining notes are on the crystal's structure and ground state.", "In its magnetic order, a distortion shifts atoms by up to 0.01 Å, which is averaged out in the structure that is given."]}, "run_times": {"this_property": ["r²SCAN finite-difference Γ-point phonons with their ground state (18 atoms, 252 k-points, spin-polarised): 45 min on 16 vCPUs (AMD EPYC)."]}}